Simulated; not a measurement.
{"formula": "HfNiRhAl", "space_group": "F-43m", "property": "relaxed structure and formation energy", "method": {"name": "r²SCAN", "program": "dft", "known_error": "On magnetic metals in our tests, it missed measured formation enthalpies by 0.08 eV per atom and volumes by 2% on average. Its competing phases and elements may have used any of our builds. Put on one zero, their energies agreed within 0.13 meV per atom in nine of ten, but about one magnetic run in fifty ended in another state."}, "notes": ["A learned potential took the relaxation's first steps, and DFT finished it. No distortion of lower symmetry was looked for, except any that an order of spins or orbitals brings, so the crystal may be unstable against one.", "The values with spin–orbit coupling rest on a further run, with no atom moved and the spins started along c. All the others leave it out.", "The hull is built from a list of measured and predicted phases of these elements, in the same method. Most of those were relaxed by a learned potential and then loosely by DFT, which in a few left the potential's cell as it was.", "In our tests the cohesive energies of 22 transition metals missed by 0.4 eV per atom on average, and a compound carries its elements' errors in proportion.", "The states at the Fermi level are averaged over about 0.1 eV.", "The formation energy is relative to hcp Hf, ferromagnetic fcc Ni, fcc Rh and fcc Al.", "Our list of phases has no other structure of this formula, so none was compared."], "caution": "Some of these results are doubtful; see the notes after them.", "structure": {"cell": {"a": 6.173}, "sites": [["Hf", "4a", 0, 0, 0], ["Ni", "4c", 0.25, 0.25, 0.25], ["Rh", "4d", 0.75, 0.75, 0.75], ["Al", "4b", 0.5, 0.5, 0.5]], "relaxed_in": "r²SCAN", "before_relaxation": {"source": "a calculated one from the Open Quantum Materials Database", "space_group": "F-43m", "cell": {"a": 6.209}, "sites": [["Hf", "4a", 0, 0, 0], ["Ni", "4c", 0.25, 0.25, 0.25], ["Rh", "4d", 0.75, 0.75, 0.75], ["Al", "4b", 0.5, 0.5, 0.5]]}}, "values": {"formation_energy_eV_per_atom": -0.819, "energy_above_hull_meV_per_atom": 54, "cohesive_energy_eV_per_atom": 5.83, "band_gap_eV": 0.0, "states_at_fermi_level_per_eV_per_atom": 0.31, "unenhanced_sommerfeld_coefficient_mJ_per_K2_per_mol_of_atoms": 0.74, "density_g_per_cm3": 10.37, "volume_Å3_per_atom": 14.7, "magnetic_order": "antiferromagnetic", "kind_of_order_is_decided_in_this_method": true, "net_moment_μB_per_formula_unit": 0.0, "formation_energy_with_spin_orbit_eV_per_atom": -0.822, "band_gap_with_spin_orbit_eV": 0.0, "states_at_fermi_level_with_spin_orbit_per_eV_per_atom": 0.34, "dimensions_of_bonding": 3, "is_polar": false, "nearest_neighbours_Å": {"Hf–Ni": 2.67, "Hf–Rh": 2.67, "Ni–Al": 2.67}, "neighbours": {"Hf": "4 Ni at 2.67 Å, 4 Rh at 2.67 Å and 6 Al at 3.09 Å", "Ni": "4 Al at 2.67 Å, 4 Hf at 2.67 Å and 6 Rh at 3.09 Å", "Rh": "4 Hf at 2.67 Å, 4 Al at 2.67 Å and 6 Ni at 3.09 Å", "Al": "4 Ni at 2.67 Å, 4 Rh at 2.67 Å and 6 Hf at 3.09 Å"}, "lowest_mixture_of_other_formulas": [{"formula": "Ni2HfAl", "space_group": "P6_3/mmc", "share_of_atoms": 0.5, "formation_energy_eV_per_atom": -0.653, "structure_is_from": "Alexandria"}, {"formula": "Rh2HfAl", "space_group": "I4/mmm", "share_of_atoms": 0.5, "formation_energy_eV_per_atom": -1.094, "structure_is_from": "OQMD"}], "energy_above_that_mixture_meV_per_atom": 54}, "notes_on_the_results": {"notes": ["Only some starts reach its moments, and DFT often gives such a metal moments that the real one lacks, so this one's may not be real."]}, "run_times": {"relaxation_and_ground_state": ["r²SCAN single point, 8 runs: from 6 s (4 atoms, 8×8×8 k-mesh, light settings) to 18 s (8 atoms, 256 k-points, spin-polarised, light settings) on 4 vCPUs (AMD EPYC), summing to 78 s.", "r²SCAN single point (8 atoms, 2,048 k-points, spin-polarised): 22 s on 16 vCPUs (AMD EPYC).", "r²SCAN relaxation, 4 runs (4 atoms): from 8 s (9×9×9 k-mesh, 2 steps) to 19 s (16×16×16 k-mesh, 3 steps) on 4 vCPUs (AMD EPYC), summing to 53 s.", "r²SCAN single point with band energies (8 atoms, 2,048 k-points, bands at 180 k-points, spin-polarised): 31 s on 16 vCPUs (AMD EPYC).", "r²SCAN single point with density of states (8 atoms, 196 k-points, 1,568-point k-mesh for the density of states, spin-polarised): 17 s on 16 vCPUs (AMD EPYC).", "r²SCAN+SOC single point with density of states (8 atoms, 196 k-points, 1,568-point k-mesh for the density of states): 61 s on 16 vCPUs (AMD EPYC).", "Together these used 44 vCPU-minutes."]}}